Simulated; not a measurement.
{"formula": "La2TeO6", "space_group": "P2_12_12_1", "property": "refractive index and optical absorption", "method": {"name": "r²SCAN by independent particles, moved to HSE06's gap, without excitons, local fields, phonons or spin–orbit coupling", "program": "dft", "known_error": "In our tests on 54 crystals with direct gaps over 1.2 eV, it missed the refractive index measured below the gap by 3% on average, while Abbe numbers were about a quarter too high, and absorption near the edge was often only half the measured."}, "notes": ["If p, d or f levels of Te form a band edge, spin–orbit coupling mixes them, which can brighten a weak or forbidden transition, though not one that parity forbids, and can shrink the spread between polarisations. r²SCAN misplaces the f levels of La, so the transitions from or to them are unreliable.", "The remaining notes are on the crystal's structure and ground state.", "The gap in r²SCAN is typically 20 to 30% too narrow, by our tests."], "caution": "The crystal's structure or ground state is in some doubt; see the notes after the results.", "values": {"refractive_index_at_long_wavelengths": 1.91, "electronic_permittivity": 3.64, "refractive_index_at_589_nm": 1.94, "refractive_index_at_589_nm_by_polarisation": {"along a": 1.94, "along b": 1.93, "along c": 1.94}, "birefringence_at_long_wavelengths": 0.018, "birefringence_at_589_nm": 0.018, "abbe_number": 44, "onset_of_direct_absorption_at_1_per_μm_eV": 5.41, "onset_above_band_gap_eV": 0.39, "onset_of_direct_absorption_at_10_per_μm_eV": 5.96, "direct_absorption_at_589_nm_per_μm": 0, "efficiency_of_an_ideal_solar_cell_0.5_μm_thick_by_direct_absorption_percent": 0.0}, "structure": {"cell": {"a": 5.527, "b": 9.481, "c": 10.396}, "sites": [["La", "4a", 0.0266, 0.1049, 0.4555], ["La", "4a", 0.0283, 0.2179, 0.8588], ["Te", "4a", 0.0407, 0.496, 0.3603], ["O", "4a", 0.0671, 0.8535, 0.0202], ["O", "4a", 0.1678, 0.9462, 0.2788], ["O", "4a", 0.176, 0.6341, 0.2472], ["O", "4a", 0.2018, 0.6371, 0.8252], ["O", "4a", 0.2157, 0.1115, 0.064], ["O", "4a", 0.2469, 0.5843, 0.491]], "relaxed_in": "r²SCAN", "starting_structure": "a calculated one from the Materials Project"}, "measured": ["The measured optical gap is about 4.3 eV, at an unstated temperature, from a diffuse-reflectance Tauc plot, on a powder, taken here to be of the form with space group P2_12_12_1 (Orr et al., Inorganic Chemistry, 2022).", "A measured optical gap includes the effect of vibrations, which usually narrow it, by as much as 1 eV in the widest gaps. The exciton's binding lowers it too, and only some calculations include that. It can lie above a calculated one where the gap is indirect or forbidden, or where it is read from a Tauc plot, which depends on the kind of transition that is assumed."], "ground_state": {"method": "r²SCAN", "program": "dft", "energy_above_hull_meV_per_atom": 0, "magnetic_order": "none"}, "notes_on_the_results": {"notes": ["Every transition is moved up by 1.14 eV, which makes the least direct gap 5.10 eV, as in HSE06. The band gap in HSE06 is 5.01 eV, and without phonons nothing is absorbed between the two.", "The transition across r²SCAN's least direct gap, at Γ, is weak: its Kane energy 2|p|²/m is 0.03 eV, as a mean over polarisations (0.00 along a, 0.00 along b and 0.08 along c). That is summed over the 3 transitions within about 0.03 eV of the lowest. The first transition at that point whose mean Kane energy is 1 eV or more lies 0.86 eV higher.", "Direct absorption that is under 1 per μm, but can still matter in a thick piece, begins at the least direct gap of 5.10 eV.", "Some polarisation reaches 1 per μm at 5.37 eV, and at 5.54 eV all of them do, a spread of 0.16 eV. By axis, it is first reached at 5.54 eV along a, 5.37 eV along b and 5.40 eV along c.", "Up to 12 eV, the mean ε₂, smoothed, has a peak of 7.7 at 10.3 eV.", "The onsets share the error of HSE06's gap. In our tests on crystals other than halides to which it gave 4 to 6 eV, HSE06 missed 14 measured band gaps by 0.4 eV on average, nearly always too narrow, and 28 edges of absorption by as much, either way.", "The remaining notes are on the crystal's structure and ground state.", "Learned potentials relaxed some other structures of this formula and put them higher, and DFT didn't calculate them, so one may still be lower."]}, "run_times": {"this_property": ["HSE06 single point with band energies (36 atoms, 12 k-points, bands at 3 k-points): 68 s on 16 vCPUs (AMD EPYC).", "r²SCAN single point with independent-particle optics, 2 runs (36 atoms, 45 k-points): 49 s (1 k-point for the optics, 160 empty bands) and 9.2 min (210 empty bands) on 16 vCPUs (AMD EPYC).", "Together these used 3.0 vCPU-hours."]}}